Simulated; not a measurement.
{"material": "amorphous SiO₂/largely crystalline HfO₂ with an oxide layer of 50% B and 50% V", "family": "dipole layers between amorphous silica and largely crystalline hafnia", "design": {"dopant": "B", "codopant": "V", "share": 50}, "added_cations_1e14_per_cm2": {"B": 3.63, "V": 3.63}, "method": "Learned potentials made this structure. NEP89 quenched the two films, and PET-MAD relaxed them, and then, with every mass set to 25 u, melted the middle of the stack at 5000 K, held it at 3200 K for 4.5 ps, cooled it to 1400 K in 9 ps and then to 100 K, and relaxed it. r²SCAN at 500 eV (PAW, Γ point, dipole correction) then relaxed it for up to 12 steps, towards 0.12 eV/Å. Atoms tagged 0 stayed where the potentials put them, and those tagged 2 moved as one body. The undoped stacks' and crystalline oxides' values were calculated beforehand in the DFT code, with the same PAW files. A threshold shift is the vacuum step of a blank, which is the same stack with a layer of HfO₂, less this stack's.", "check_against_measurements": "This method missed its check: for six elements, differences between mean shifts were 0.32 V off, where 0.25 was allowed and predicting no change gives 0.44. That supports a large change's direction, and not its size. The other quantities are unchecked. No measured shift was compared for B. No measured shift was compared for V.", "limits": "There is no silicon channel, gate metal or fixed charge, and the layer was put at the interface by hand. The potentials have no explicit long-range electrostatics. PET-MAD's energies favour large dipoles more than r²SCAN's do, so it probably exaggerates differences between layers. The slab's free faces can set its gap. The melt's height is fixed by an assumed volume for each oxide, which the added thickness mostly repeats.", "note": "This is one small glass. Its step scatters from glass to glass by 0.6 to 1.2 V, depending on the layer, so only the mean of many is a prediction. A state's shares are as the DFT code divides it among the atoms, and another division would give other shares.", "zero_of_the_shifts": "The blank only adds HfO₂ to HfO₂, which should shift nothing, yet its vacuum step lies 0.26 ± 0.05 V from that of the stack with no layer, for an unknown cause. So the zero of these shifts is unsure by about that much, and those from the blank were mostly more negative than the measured ones. This layer's mean shift is negative from the blank and positive from the stack with no layer, so the calculation doesn't show which way it moves a threshold.", "threshold_shift_of_all_cells_V": {"mean": -0.164, "standard_error": 0.074, "cells": 119, "mean_from_the_stack_with_no_layer": 0.111}, "r2SCAN": {"vacuum_step_hafnia_less_silica_eV": -1.373, "slab_gap_eV": 2.245, "highest_filled_state_shares": {"O": 0.95, "Si": 0.0, "Hf": 0.05, "V": 0.0, "B": 0.0}, "lowest_empty_state_shares": {"O": 0.27, "Si": 0.01, "Hf": 0.02, "V": 0.7, "B": 0.0}, "threshold_shift_V": 0.605, "largest_force_left_eV_per_angstrom": 0.103, "dopants": {"B": {"effective_coordination_number": 2.97, "oxygen_bond_angstrom": 1.371, "share_of_its_oxygens_on_Si": 0.17, "share_of_its_oxygens_on_Hf": 0.83}, "V": {"effective_coordination_number": 3.74, "oxygen_bond_angstrom": 1.72, "share_of_its_oxygens_on_Si": 0.18, "share_of_its_oxygens_on_Hf": 0.76}}, "Si_O_Si_bridges": 42, "oxygens_on_one_Si": 12, "O_O_bonds": 0}, "structure_from_the_learned_potentials": {"cell_angstrom": [10.5, 10.5, 29.0], "elements": "O Si Si O O Si Si O O Si O O O O O O Si Si O O O O O Si O O O O O Si O O Si Si Si O O O O O Si O Si O O Si O Si O O O O O O Si Si Si O Si O Si O O O O O Si Si Si O O O O O Hf O O O O O Hf O Hf O Hf O O O O Hf O O O O O Hf O Hf Hf O Hf O O Hf Hf O O O O Hf O O Hf O O Hf Hf O Hf Hf O Hf Hf O O O Hf O O O O Hf O Hf O O Hf Hf O O O O O O O O V V O O B O O O O O O O V O V B B O O B O O", "tags": "100010010110110111110011000011111010011100101100100110011100101100100111222212212121221211222221122221211212112212211212111111212112211222111111111111111111111111111111", "positions_angstrom": [[1.938, 5.016, 9.92], [0.858, 0.258, 6.411], [0.683, 7.931, 6.063], [0.767, 7.976, 7.693], [5.344, 2.771, 13.528], [5.648, 7.048, 6.317], [1.409, 3.101, 6.476], [4.444, 5.819, 12.452], [6.904, 7.275, 5.265], [1.531, 1.899, 12.087], [0.172, 2.497, 12.752], [8.52, 2.298, 7.938], [2.824, 2.426, 12.89], [4.286, 2.507, 17.868], [2.857, 6.079, 7.783], [2.98, 8.553, 12.465], [10.258, 6.142, 13.04], [3.976, 1.996, 13.926], [8.037, 9.118, 10.792], [1.908, 8.859, 10.015], [10.346, 3.455, 6.218], [1.143, 9.414, 5.529], [1.698, 0.303, 11.927], [8.919, 10.449, 10.488], [4.306, 6.373, 5.662], [8.108, 4.556, 6.717], [7.948, 8.412, 7.35], [8.141, 2.042, 5.465], [6.092, 9.513, 9.284], [8.003, 2.778, 9.401], [9.523, 6.036, 11.572], [1.352, 6.326, 13.192], [5.464, 6.204, 11.258], [8.178, 8.204, 5.729], [6.419, 9.172, 10.843], [1.36, 10.481, 7.934], [1.685, 6.778, 5.535], [1.635, 2.432, 10.571], [5.964, 10.187, 11.999], [9.413, 0.31, 12.014], [8.206, 0.493, 6.019], [6.148, 6.028, 7.466], [6.623, 3.32, 14.379], [6.993, 0.261, 7.114], [9.955, 2.608, 15.26], [1.795, 9.222, 11.614], [1.627, 2.932, 8.063], [8.802, 3.104, 6.542], [10.044, 9.852, 9.492], [5.395, 8.51, 7.047], [6.852, 3.969, 8.968], [8.84, 3.738, 10.439], [4.586, 6.143, 9.88], [9.749, 0.4, 6.533], [2.838, 5.842, 6.189], [2.189, 3.433, 9.474], [8.398, 5.324, 10.638], [6.894, 5.409, 11.309], [6.639, 9.308, 7.782], [1.596, 1.596, 5.843], [9.628, 3.196, 13.783], [2.412, 4.269, 5.903], [5.877, 7.753, 11.323], [8.018, 1.269, 10.08], [9.667, 7.594, 5.54], [8.064, 9.692, 5.024], [3.379, 5.384, 9.165], [0.899, 9.18, 8.784], [7.376, 5.182, 8.034], [8.326, 5.982, 9.12], [6.334, 4.872, 14.739], [3.77, 3.766, 9.106], [4.693, 6.534, 22.165], [4.363, 8.283, 23.976], [3.214, 10.034, 23.55], [7.172, 4.784, 23.929], [9.997, 3.022, 17.587], [9.616, 8.287, 23.973], [7.215, 10.037, 21.97], [5.628, 8.363, 20.362], [0.551, 1.284, 22.443], [0.422, 7.882, 20.29], [5.808, 4.783, 22.451], [8.195, 7.815, 19.499], [3.218, 3.034, 23.547], [1.92, 4.789, 23.926], [0.768, 1.486, 20.22], [7.22, 6.528, 21.968], [3.337, 2.479, 15.375], [6.465, 1.395, 17.352], [4.691, 3.034, 22.157], [4.689, 10.037, 22.165], [9.942, 6.538, 22.16], [1.918, 1.284, 23.916], [9.615, 4.789, 23.976], [10.057, 1.024, 18.527], [0.968, 4.917, 20.311], [8.471, 6.534, 23.553], [5.806, 1.286, 22.454], [9.613, 1.28, 23.971], [8.469, 3.035, 23.558], [1.963, 6.115, 18.204], [1.965, 3.038, 21.963], [5.872, 6.457, 15.79], [3.198, 7.543, 17.459], [7.221, 3.035, 21.972], [2.44, 9.301, 17.057], [9.941, 3.038, 22.168], [2.76, 0.363, 18.827], [5.093, 4.315, 18.62], [9.935, 10.034, 22.155], [7.174, 8.284, 23.922], [3.248, 6.927, 13.551], [1.965, 10.031, 21.962], [1.97, 6.534, 21.963], [2.682, 2.289, 19.999], [6.543, 6.755, 19.605], [4.36, 1.289, 23.975], [5.787, 9.694, 13.927], [3.217, 6.533, 23.551], [8.235, 0.849, 17.685], [4.188, 9.829, 19.948], [2.72, 6.148, 20.081], [4.49, 6.327, 18.978], [8.649, 1.879, 20.012], [7.638, 7.272, 15.453], [0.556, 4.788, 22.448], [0.345, 8.609, 12.072], [1.922, 8.286, 23.92], [10.048, 9.498, 18.388], [1.096, 0.807, 17.238], [8.469, 10.033, 23.552], [7.171, 1.288, 23.93], [0.341, 4.766, 18.449], [3.034, 8.21, 19.538], [4.362, 4.78, 23.97], [0.555, 8.288, 22.445], [5.803, 8.285, 22.451], [6.074, 10.136, 16.057], [4.4, 1.279, 20.482], [1.964, 3.247, 18.373], [5.227, 8.13, 17.127], [6.44, 5.749, 17.678], [7.924, 9.097, 13.916], [3.908, 4.706, 16.847], [8.916, 4.462, 19.601], [9.69, 9.461, 13.122], [2.973, 3.331, 16.828], [6.673, 2.92, 18.776], [5.413, 10.212, 18.269], [8.29, 7.858, 14.466], [8.016, 2.994, 13.56], [6.622, 2.485, 15.765], [9.464, 7.417, 13.837], [9.843, 4.796, 13.824], [10.491, 10.094, 14.311], [6.265, 4.839, 20.322], [3.611, 4.244, 20.037], [7.842, 3.298, 20.104], [5.229, 7.871, 14.196], [9.839, 7.933, 19.014], [5.567, 9.444, 17.123], [0.072, 3.155, 16.325], [1.174, 3.994, 16.269], [9.98, 6.545, 17.971], [2.08, 10.477, 17.676], [4.266, 0.433, 14.09], [3.516, 6.776, 15.581]]}, "structure_after_r2SCAN": {"cell_angstrom": [10.5, 10.5, 29.0], "elements": "O Si Si O O Si Si O O Si O O O O O O Si Si O O O O O Si O O O O O Si O O Si Si Si O O O O O Si O Si O O Si O Si O O O O O O Si Si Si O Si O Si O O O O O Si Si Si O O O O O Hf O O O O O Hf O Hf O Hf O O O O Hf O O O O O Hf O Hf Hf O Hf O O Hf Hf O O O O Hf O O Hf O O Hf Hf O Hf Hf O Hf Hf O O O Hf O O O O Hf O Hf O O Hf Hf O O O O O O O O V V O O B O O O O O O O V O V B B O O B O O", "tags": "100010010110110111110011000011111010011100101100100110011100101100100111222212212121221211222221122221211212112212211212111111212112211222111111111111111111111111111111", "positions_angstrom": [[2.052, 4.942, 9.946], [0.858, 0.258, 6.411], [0.683, 7.931, 6.063], [0.767, 7.976, 7.693], [5.434, 2.488, 13.424], [5.648, 7.048, 6.317], [1.409, 3.101, 6.476], [4.491, 5.708, 12.375], [6.904, 7.275, 5.265], [1.622, 1.791, 12.013], [0.243, 2.424, 12.59], [8.52, 2.298, 7.938], [2.891, 2.273, 12.874], [4.317, 2.27, 17.834], [2.857, 6.079, 7.783], [3.022, 8.433, 12.408], [10.327, 6.018, 13.006], [4.049, 1.764, 13.861], [8.056, 9.068, 10.719], [1.936, 8.802, 9.974], [10.346, 3.455, 6.218], [1.143, 9.414, 5.529], [1.715, 0.192, 11.896], [8.925, 10.424, 10.502], [4.306, 6.373, 5.662], [8.108, 4.556, 6.717], [7.948, 8.412, 7.35], [8.141, 2.042, 5.465], [6.078, 9.513, 9.276], [8.004, 2.764, 9.398], [9.599, 5.977, 11.536], [1.415, 6.206, 13.165], [5.516, 6.159, 11.208], [8.178, 8.204, 5.729], [6.443, 9.136, 10.812], [1.36, 10.481, 7.934], [1.685, 6.778, 5.535], [1.848, 2.308, 10.509], [6.034, 10.141, 11.986], [9.405, 0.213, 12.05], [8.206, 0.493, 6.019], [6.148, 6.028, 7.466], [6.691, 3.086, 14.27], [6.993, 0.261, 7.114], [10.044, 2.412, 15.105], [1.833, 9.117, 11.576], [1.627, 2.932, 8.063], [8.802, 3.104, 6.542], [10.081, 9.867, 9.522], [5.395, 8.51, 7.047], [6.852, 3.969, 8.968], [8.869, 3.718, 10.411], [4.655, 6.102, 9.825], [9.749, 0.4, 6.533], [2.838, 5.842, 6.189], [2.298, 3.378, 9.437], [8.448, 5.304, 10.612], [6.959, 5.4, 11.302], [6.639, 9.308, 7.782], [1.596, 1.596, 5.843], [9.694, 3.057, 13.659], [2.412, 4.269, 5.903], [5.89, 7.718, 11.292], [8.041, 1.258, 10.091], [9.667, 7.594, 5.54], [8.064, 9.692, 5.024], [3.439, 5.348, 9.121], [0.899, 9.18, 8.784], [7.376, 5.182, 8.034], [8.348, 5.973, 9.104], [6.358, 4.629, 14.622], [3.845, 3.743, 8.976], [4.809, 6.267, 22.046], [4.479, 8.017, 23.857], [3.331, 9.767, 23.431], [7.288, 4.517, 23.811], [10.096, 2.783, 17.443], [9.732, 8.02, 23.854], [7.331, 9.771, 21.851], [5.725, 8.1, 20.245], [0.667, 1.017, 22.324], [0.502, 7.633, 20.164], [5.924, 4.516, 22.332], [8.275, 7.573, 19.364], [3.334, 2.767, 23.428], [2.036, 4.523, 23.807], [0.88, 1.218, 20.091], [7.337, 6.261, 21.849], [3.483, 2.263, 15.322], [6.589, 1.142, 17.244], [4.807, 2.767, 22.038], [4.805, 9.77, 22.046], [10.058, 6.271, 22.041], [2.034, 1.017, 23.797], [9.732, 4.523, 23.857], [10.178, 0.787, 18.394], [1.058, 4.66, 20.196], [8.587, 6.268, 23.434], [5.922, 1.02, 22.336], [9.73, 1.013, 23.852], [8.585, 2.768, 23.439], [2.054, 5.862, 18.1], [2.081, 2.771, 21.845], [5.937, 6.202, 15.698], [3.298, 7.286, 17.374], [7.337, 2.768, 21.853], [2.558, 9.048, 16.948], [10.057, 2.771, 22.049], [2.881, 0.098, 18.721], [5.19, 4.05, 18.515], [10.051, 9.768, 22.036], [7.29, 8.017, 23.803], [3.316, 6.804, 13.488], [2.081, 9.764, 21.844], [2.086, 6.267, 21.844], [2.798, 2.034, 19.862], [6.632, 6.498, 19.476], [4.476, 1.022, 23.857], [5.844, 9.514, 13.877], [3.334, 6.266, 23.432], [8.352, 0.61, 17.539], [4.289, 9.57, 19.861], [2.819, 5.883, 19.971], [4.586, 6.068, 18.872], [8.76, 1.628, 19.887], [7.682, 7.034, 15.339], [0.672, 4.522, 22.33], [0.385, 8.501, 12.033], [2.038, 8.019, 23.801], [10.153, 9.26, 18.252], [1.234, 0.577, 17.127], [8.585, 9.767, 23.433], [7.288, 1.022, 23.812], [0.424, 4.527, 18.347], [3.138, 7.945, 19.435], [4.478, 4.513, 23.852], [0.671, 8.021, 22.326], [5.92, 8.019, 22.332], [6.16, 9.888, 15.971], [4.508, 1.016, 20.387], [2.021, 3.032, 18.278], [5.337, 7.884, 17.065], [6.53, 5.477, 17.551], [7.975, 8.915, 13.864], [3.995, 4.478, 16.778], [9.003, 4.215, 19.469], [9.746, 9.335, 13.105], [3.036, 3.116, 16.744], [6.771, 2.649, 18.666], [5.529, 9.974, 18.186], [8.343, 7.677, 14.396], [8.087, 2.837, 13.442], [6.719, 2.245, 15.654], [9.552, 7.287, 13.813], [9.893, 4.658, 13.757], [10.553, 9.937, 14.302], [6.38, 4.574, 20.2], [3.713, 3.992, 19.938], [7.943, 3.042, 19.988], [5.263, 7.707, 14.115], [9.921, 7.7, 18.886], [5.667, 9.198, 17.05], [0.167, 2.924, 16.183], [1.292, 3.734, 16.123], [10.09, 6.329, 17.843], [2.204, 10.229, 17.564], [4.273, 0.194, 14.033], [3.628, 6.521, 15.5]]}, "run_times": ["melt and quench of 2 cells with the learned potential PET-MAD, 64 runs (168 atoms): 3,073 to 8,856 s each on 4 vCPUs (AMD EPYC, Intel Xeon).", "r²SCAN relaxation, 128 runs (168 atoms): 133 to 904 s each on 16 vCPUs (AMD EPYC, Intel Xeon).", "HSE06 single point, 4 runs (168 atoms): 426 to 1,150 s each on 16 vCPUs (AMD EPYC, Intel Xeon)."]}